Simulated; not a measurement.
{"formula": "CoFeF4", "space_group": "P2_1/c", "property": "refractive index and optical absorption", "method": {"name": "r²SCAN+U by independent particles, moved to HSE06's gap, without excitons, local fields, phonons or spin–orbit coupling", "program": "dft", "known_error": "We have no test on magnets, and in our tests on 54 other crystals with direct gaps over 1.2 eV, it missed the refractive index measured below the gap by 3% on average."}, "notes": ["In a magnet one shift for all transitions is crude, and those within an ion's own shell, which colour many such crystals, are missing.", "The onsets share the error of HSE06's gap. In our tests on 44 magnetic insulators of 3d metals, HSE06 missed the measured gap, mostly an edge of absorption, by 0.7 eV on average, and was usually too wide.", "Coordinates of k are in the reciprocal axes of the conventional cell.", "The remaining notes are on the crystal's structure and ground state.", "In our tests on five chlorides and bromides, the gap in r²SCAN with a U was up to 1.5 eV too narrow. We have tested no fluoride, whose gap may be several eV too narrow.", "r²SCAN+U can choose the wrong magnetic order, or give one to a crystal that really has none."], "structure": {"cell": {"a": 5.72, "b": 4.688, "c": 5.713, "beta": 110.66}, "sites": [["Co", "2a", 0, 0, 0], ["Fe", "2d", 0.5, 0, 0.5], ["F", "4e", 0.1479, 0.2001, 0.3403], ["F", "4e", 0.3452, 0.6956, 0.643]], "relaxed_in": "r²SCAN+U (U = 2.3 eV on Co and 2.5 eV on Fe)", "starting_structure": "a calculated one from the Alexandria database"}, "values": {"refractive_index_at_long_wavelengths": 1.54, "electronic_permittivity": 2.39, "refractive_index_at_589_nm": 1.56, "refractive_index_at_589_nm_by_polarisation": {"along b": 1.55, "at 32° from a": 1.56, "at 53° from c": 1.56}, "birefringence_at_long_wavelengths": 0.011, "birefringence_at_589_nm": 0.011, "abbe_number": 62, "onset_of_direct_absorption_at_1_per_μm_eV": 4.72, "onset_above_band_gap_eV": 1.03, "onset_of_direct_absorption_at_10_per_μm_eV": 6.54, "direct_absorption_at_589_nm_per_μm": 0, "efficiency_of_an_ideal_solar_cell_0.5_μm_thick_by_direct_absorption_percent": 0.0}, "ground_state": {"method": "r²SCAN+U", "program": "dft", "energy_above_hull_meV_per_atom": 1, "magnetic_order": "antiferromagnetic"}, "notes_on_the_results": {"notes": ["Every transition is moved up by 0.92 eV, which makes the least direct gap 3.72 eV, as in HSE06. The band gap in HSE06 is 3.69 eV, and without phonons nothing is absorbed between the two.", "The transition across r²SCAN+U's least direct gap, at the zone-boundary point k = (0.5, 0.5, 0), is forbidden or nearly so: its Kane energy 2|p|²/m is under 0.01 eV. No transition at that point up to 3.0 eV higher has a mean Kane energy of 1 eV.", "Direct absorption that is under 1 per μm, but can still matter in a thick piece, begins at the least direct gap of 3.72 eV.", "Some polarisation reaches 1 per μm at 4.67 eV, and each has done so by 5.77 eV. But they don't all reach it at once until 6.32 eV.", "Up to 11 eV, the mean ε₂, smoothed by 0.1 eV, has peaks of 0.96 at 7.4 eV, 0.97 at 8.0 eV and 1.9 at 10.3 eV."]}, "run_times": {"this_property": ["HSE06 single point with band energies (12 atoms, 75 k-points, bands at 7 k-points, spin-polarised): 59 s on 16 vCPUs (AMD EPYC).", "r²SCAN+U single point with independent-particle optics (12 atoms, 256 k-points, 64-point k-mesh for the optics, 115 bands, k·p interpolation between the k-points, spin-polarised): 32 s on 16 vCPUs (AMD EPYC).", "r²SCAN+U single point with independent-particle optics (12 atoms, 256 k-points, 1 k-point for the optics, 39 empty bands, spin-polarised): 88 s on 16 vCPUs (AMD EPYC).", "Together these used 48 vCPU-minutes."]}}